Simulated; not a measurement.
{"formula": "K2MnF5·H2O", "space_group": "P2_1/m", "property": "electric field gradients and quadrupole couplings", "method": {"name": "r²SCAN+U (U = 1.7 eV on Mn)", "program": "dft", "known_error": "In our tests on 74 crystals, none a known magnet or with a U, 83 quadrupole couplings lay typically 10% from the measured ones, but small ones can be far off, and in four salts with nearly degenerate d orbitals Fe's Mössbauer splittings were mostly 1.6 to 3 times too large."}, "notes": ["The gradients are for atoms at rest. Vzz is the tensor's principal value of largest size. A coupling is the size of eQVzz/h, for the isotope's tabulated quadrupole moment Q (Stone, IAEA, INDC(NDS)-0833, 2021). A site's number counts its element's sites in the structure's order.", "The gradients are those of the magnetic state, whose order, uneven filling of the orbitals or slight distortion can give a site a gradient or an asymmetry that the structure's symmetry forbids. Where it makes a site's atoms differ, the largest is given. An NQR line leaves out the hyperfine field of that order, which would split it.", "Our tests had no ²H. Where water or a CH₃, NH₃ or NH₄ group turns, a measured coupling is an average, and can be far smaller.", "The remaining notes are on the crystal's structure and ground state.", "In our tests on five chlorides and bromides, the gap in r²SCAN with a U was up to 1.5 eV too narrow. We have tested no fluoride, whose gap may be several eV too narrow.", "r²SCAN+U can choose the wrong magnetic order, or give one to a crystal that really has none."], "caution": "Some of these results are doubtful; see the notes after them.", "values": {"sites": {"K1": {"Vzz_1e21_V_per_m2": -0.54, "asymmetry": 0.45, "isotope": "39K", "quadrupole_coupling_size_MHz": 0.791, "highest_NQR_line_MHz": 0.409}, "K2": {"Vzz_1e21_V_per_m2": 1.02, "asymmetry": 0.19, "isotope": "39K", "quadrupole_coupling_size_MHz": 1.49, "highest_NQR_line_MHz": 0.75}, "Mn": {"Vzz_1e21_V_per_m2": -6.49, "asymmetry": 0.24, "Vzz_axis": "at 89° to its shortest bond (to F)", "isotope": "55Mn", "quadrupole_coupling_size_MHz": 51.8, "highest_NQR_line_MHz": 15.4}, "O": {"Vzz_1e21_V_per_m2": -13.5, "asymmetry": 0.9, "isotope": "17O", "quadrupole_coupling_size_MHz": 8.38, "highest_NQR_line_MHz": 2.25}, "H": {"Vzz_1e21_V_per_m2": 3.68, "asymmetry": 0.11, "isotope": "2H", "quadrupole_coupling_size_MHz": 0.254, "highest_NQR_line_MHz": 0.197}, "F1": {"Vzz_1e21_V_per_m2": 6.65, "asymmetry": 0.01}, "F2": {"Vzz_1e21_V_per_m2": 8.52, "asymmetry": 0.28}, "F3": {"Vzz_1e21_V_per_m2": 9.62, "asymmetry": 0.11}}}, "structure": {"cell": {"a": 5.87, "b": 8.254, "c": 6.102, "beta": 96.93}, "sites": [["K", "2e", 0.0853, 0.25, 0.5269], ["K", "2e", 0.4993, 0.25, 0.1023], ["Mn", "2a", 0, 0, 0], ["O", "2e", 0.5661, 0.25, 0.5533], ["H", "4f", 0.3663, 0.6551, 0.3691], ["F", "2e", 0.946, 0.25, 1.0171], ["F", "4f", 0.2016, 0.0112, 0.2639], ["F", "4f", 0.2436, 0.0329, 0.8394]], "relaxed_in": "r²SCAN+U (U = 1.7 eV on Mn)", "starting_structure": "a measured one from the Crystallography Open Database"}, "ground_state": {"method": "r²SCAN+U", "program": "dft", "energy_above_hull_meV_per_atom": 0, "magnetic_order": "antiferromagnetic"}, "notes_on_the_results": {"notes": ["By Löwdin's projections, Mn's d orbitals hold 4.89 electrons, and dxy + dx²−y² − (dxz + dyz)/2 − dz² is −0.53, with z along the axis of Vzz. These counts move charge from anions to cations, so they compare only between sites with like neighbours, and to about 0.03 electron. A positive imbalance makes Vzz more positive, but uneven p orbitals, which aren't counted, often outweigh it.", "Where the asymmetry is near 1, Vzz's sign and axis say little.", "The remaining notes are on the crystal's structure and ground state.", "The electrons with a U may settle in several states, and this is the lowest that a search found in this cell."]}, "run_times": {"this_property": ["r²SCAN+U single point with electric field gradients (22 atoms, 126 k-points, spin-polarised): 41 s on 16 vCPUs (AMD EPYC).", "r²SCAN+U single point (22 atoms, 126 k-points, spin-polarised): 54 s on 16 vCPUs (AMD EPYC).", "Together these used 25 vCPU-minutes."]}}